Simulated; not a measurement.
{"material": "amorphous Hf₆₄Si₂₂Al₁₄ oxide", "family": "amorphous high-κ oxides", "design": {"base": "Hf", "second": "Al", "second_percent": 14, "third": "Si", "third_percent": 22, "fourth": null, "fourth_percent": 0, "nitrogen": 0}, "nominal_atomic_percent": {"Al": 4.78, "Hf": 21.84, "O": 65.87, "Si": 7.51}, "method": "One cell of this glass, which learned potentials quenched from the melt and DFT then relaxed. One cell's values scatter about the glass's. Springs kept the hot anions from pairing. So fast a quench leaves more disorder than a real glass has, and the composition may really crystallise or unmix. VASP then calculated the cells in r²SCAN+rVV10 at one k-point, without spin. A cell counts as relaxed if no force is over 0.15 eV/Å. A learned potential proposes how the ions follow a strain or a field, and directions in which it slides are pinned. That can leave one cell's modulus a fifth too high. The moduli are Voigt's averages, an upper bound. Neighbours are counted within 1.32 times the cation's usual distance to its three nearest anions, and their means are over the cations. The mean bond length averages each kind of bond's median. The formation energy is from the elements' crystals and molecules, whose runs had their own cutoff and k-meshes, with no correction. The electrons' responses are plain r²SCAN's. The spectrum is of independent electrons on a finer mesh, with the empty bands raised by HSE06's shift. Tauc's line is fitted where α is 30,000 to 200,000 per cm, and no gap is given where it ends well below the cells' lowest transitions. The index is at 633 nm, from ε∞ in a finite field, with that spectrum's dispersion.", "check_against_measurements": {"summary": "Against measurements on dense films and bulk glasses of oxides and oxynitrides, this method's mean error, and its root-mean-square error in a change, were: density 1% low and 5% (45 cases); Young's modulus 18% low and 21% (29 cases); index 1% high and 3% (34 cases); dielectric constant κ 3% low and 37% (76 cases); Tauc gap 13% low and 23% (31 cases, and 1 with no value). Over amorphous materials of all sorts, they were 1% high and 2% for 50 bond lengths, and 1% high and 13% for 53 coordination numbers. No formation energy or thermal conductivity was compared.", "properties": {"density": {"bar": "met", "least_change_taken_as_resolved": "12%"}, "Young's modulus": {"bar": "missed, with an error in a change of 21% (23% among films), against a bar of 11% and 64% for predicting no change", "least_change_taken_as_resolved": "26%"}, "refractive index": {"bar": "missed, with an error in a change of 4.1% among films, against a bar of 3.5% and 19% for predicting no change", "least_change_taken_as_resolved": "7%"}, "dielectric constant κ": {"bar": "missed, with an error in a change of 37% (45% among films), against a bar of 15% and 90% for predicting no change", "least_change_taken_as_resolved": "57%"}, "Tauc gap": {"bar": "missed, with an error in a change of 23%, against a bar of 9% and 39% for predicting no change", "least_change_taken_as_resolved": "26%"}, "mean bond length": {"bar": "missed, with an error in a change of 2.7% among films, against a bar of 2% and 22% for predicting no change", "least_change_taken_as_resolved": "4%"}, "mean coordination number": {"bar": "missed, with an error in a change of 13% (15% among films), against a bar of 10% and 69% for predicting no change", "least_change_taken_as_resolved": "17%"}}}, "atoms_in_the_cell": {"Al": 4, "Hf": 22, "O": 66, "Si": 8}, "density_g_per_cm3": 7.308, "youngs_modulus_gpa": 147.868, "mean_coordination": 5.706, "mean_bond_length_angstrom": 1.993, "formation_energy_ev_per_atom": -3.471, "static_dielectric_constant": 13.876, "refractive_index": 1.933, "tauc_gap_ev": 5.716, "bulk_modulus_gpa": 128.508, "shear_modulus_gpa": 56.515, "electronic_dielectric_constant": 3.646, "hse06_gap_between_levels_at_gamma_ev": 5.351, "failures": [], "structure_from_the_learned_potential": {"cubic_cell_side_angstrom": 10.677, "positions_angstrom": {"Al": [[0.949, 2.28, 10.039], [0.972, 5.19, 10.095], [2.756, 6.454, 5.599], [3.987, 3.472, 4.146]], "Hf": [[4.9, 5.082, 0.899], [9.614, 0.322, 0.984], [2.057, 3.133, 7.102], [0.183, 0.418, 7.945], [6.06, 8.159, 6.198], [0.321, 3.539, 2.512], [1.355, 8.496, 10.428], [4.627, 7.372, 3.403], [5.269, 8.006, 10.035], [6.552, 0.828, 0.665], [8.964, 2.801, 6.475], [5.662, 4.747, 6.022], [2.991, 8.674, 7.564], [10.137, 0.276, 4.167], [10.312, 8.213, 6.11], [7.477, 0.299, 7.965], [1.625, 9.056, 3.079], [8.174, 5.867, 4.163], [8.314, 5.536, 7.746], [8.595, 3.888, 10.456], [6.569, 1.11, 4.918], [9.038, 7.981, 9.546]], "O": [[4.208, 7.849, 5.442], [4.674, 5.83, 9.639], [2.254, 4.694, 8.899], [1.654, 4.946, 5.996], [6.639, 1.804, 2.645], [2.483, 7.191, 3.853], [1.443, 7.521, 1.655], [3.926, 5.108, 4.929], [2.943, 10.476, 6.622], [7.747, 4.21, 3.259], [0.449, 6.82, 9.791], [1.573, 7.723, 6.337], [8.454, 5.902, 9.78], [10.125, 9.078, 0.135], [5.053, 9.766, 0.459], [10.201, 3.707, 4.56], [8.315, 10.131, 3.698], [6.175, 6.239, 4.543], [3.801, 9.171, 2.72], [10.379, 10.244, 6.155], [4.633, 0.512, 4.641], [0.122, 10.142, 2.342], [1.885, 1.854, 8.635], [3.859, 3.424, 0.426], [9.613, 4.317, 1.451], [2.282, 9.94, 0.953], [3.02, 2.302, 5.532], [6.477, 6.351, 7.217], [1.038, 5.245, 3.456], [5.144, 4.0, 2.722], [3.562, 5.9, 2.207], [6.985, 1.904, 6.72], [6.148, 8.732, 3.915], [7.113, 8.312, 9.569], [3.438, 6.515, 7.374], [9.416, 7.232, 7.681], [5.472, 7.063, 1.218], [0.428, 2.114, 6.576], [9.996, 6.301, 5.104], [1.51, 5.026, 1.092], [9.129, 1.472, 7.973], [6.3, 0.809, 9.412], [8.12, 7.993, 5.343], [6.713, 3.986, 0.871], [8.676, 1.533, 4.938], [7.808, 10.143, 1.014], [10.656, 3.735, 9.8], [5.049, 8.676, 7.915], [1.261, 9.4, 8.533], [9.081, 9.728, 8.395], [0.031, 8.743, 4.23], [3.212, 8.15, 9.62], [4.282, 4.104, 7.507], [10.087, 1.718, 2.627], [10.658, 0.846, 10.026], [1.573, 2.272, 0.98], [10.063, 4.572, 6.948], [6.714, 10.112, 6.263], [4.062, 1.094, 1.545], [8.289, 1.917, 0.352], [8.228, 7.395, 2.867], [7.74, 4.554, 5.899], [2.756, 2.99, 2.967], [8.049, 3.718, 8.472], [5.55, 3.019, 4.964], [1.928, 0.162, 4.213]], "Si": [[3.69, 5.322, 8.425], [3.143, 0.624, 5.236], [7.774, 8.629, 3.807], [3.112, 2.467, 1.469], [6.646, 3.416, 2.462], [3.802, 10.149, 1.406], [0.112, 4.924, 5.455], [1.917, 6.091, 2.37]]}}, "structure_relaxed_by_dft": {"cubic_cell_side_angstrom": 10.649, "positions_angstrom": {"Al": [[0.939, 2.261, 10.018], [0.958, 5.17, 10.1], [2.774, 6.45, 5.596], [3.975, 3.462, 4.151]], "Hf": [[4.895, 5.067, 0.904], [9.577, 0.306, 0.978], [2.036, 3.15, 7.085], [0.205, 0.423, 7.915], [6.056, 8.134, 6.179], [0.295, 3.521, 2.496], [1.345, 8.475, 10.408], [4.624, 7.334, 3.39], [5.241, 7.99, 10.01], [6.521, 0.82, 0.655], [8.97, 2.802, 6.445], [5.666, 4.729, 6.006], [2.983, 8.656, 7.543], [10.125, 0.289, 4.163], [10.28, 8.202, 6.111], [7.464, 0.317, 7.942], [1.617, 9.038, 3.08], [8.169, 5.839, 4.135], [8.333, 5.524, 7.701], [8.557, 3.879, 10.415], [6.571, 1.094, 4.901], [9.005, 7.957, 9.537]], "O": [[4.196, 7.834, 5.431], [4.661, 5.817, 9.623], [2.236, 4.696, 8.889], [1.681, 4.941, 5.97], [6.612, 1.77, 2.637], [2.468, 7.15, 3.847], [1.443, 7.502, 1.66], [3.936, 5.114, 4.91], [2.907, 10.472, 6.617], [7.721, 4.175, 3.255], [0.433, 6.794, 9.795], [1.578, 7.71, 6.311], [8.421, 5.877, 9.749], [10.095, 9.058, 0.142], [5.033, 9.743, 0.466], [10.162, 3.684, 4.524], [8.295, 10.115, 3.691], [6.171, 6.221, 4.526], [3.789, 9.142, 2.723], [10.332, 10.223, 6.14], [4.62, 0.503, 4.623], [0.124, 10.119, 2.342], [1.866, 1.856, 8.604], [3.817, 3.438, 0.414], [9.559, 4.321, 1.445], [2.27, 9.923, 0.952], [3.029, 2.316, 5.523], [6.47, 6.325, 7.195], [0.997, 5.23, 3.498], [5.116, 3.973, 2.715], [3.544, 5.873, 2.203], [6.982, 1.909, 6.697], [6.134, 8.701, 3.907], [7.081, 8.282, 9.531], [3.438, 6.503, 7.364], [9.419, 7.214, 7.679], [5.46, 7.039, 1.235], [0.452, 2.09, 6.498], [9.966, 6.3, 5.093], [1.473, 5.003, 1.138], [9.132, 1.469, 7.944], [6.263, 0.809, 9.377], [8.107, 7.975, 5.327], [6.685, 3.945, 0.865], [8.655, 1.536, 4.914], [7.767, 10.095, 1.012], [10.621, 3.715, 9.786], [5.036, 8.654, 7.9], [1.238, 9.352, 8.498], [9.054, 9.695, 8.371], [0.026, 8.726, 4.226], [3.195, 8.126, 9.598], [4.267, 4.089, 7.486], [10.039, 1.714, 2.593], [10.632, 0.823, 9.997], [1.555, 2.26, 0.987], [10.086, 4.559, 6.887], [6.71, 10.081, 6.247], [4.047, 1.108, 1.555], [8.266, 1.899, 0.334], [8.216, 7.372, 2.846], [7.744, 4.554, 5.871], [2.733, 2.997, 2.976], [8.061, 3.7, 8.419], [5.554, 3.009, 4.943], [1.912, 0.181, 4.207]], "Si": [[3.68, 5.306, 8.412], [3.135, 0.64, 5.228], [7.762, 8.61, 3.785], [3.092, 2.477, 1.474], [6.618, 3.382, 2.463], [3.789, 10.132, 1.419], [0.165, 4.931, 5.348], [1.904, 6.081, 2.407]]}}, "run_times": ["melt and quench on the learned potential PET-MAD-S 1.6, 3 runs (100 atoms): 4,158 to 5,139 s each on 4 vCPUs (Intel Xeon).", "r²SCAN+rVV10 relaxation in VASP, 6 runs (100 to 102 atoms): 270 to 1,164 s each on 16 vCPUs (AMD EPYC, Intel Xeon).", "r²SCAN response to a field in VASP, 4 runs (100 to 102 atoms): 669 to 1,671 s each on 16 vCPUs (AMD EPYC, Intel Xeon).", "r²SCAN+rVV10 force constants in VASP, 4 runs (100 to 102 atoms): 556 to 889 s each on 16 vCPUs (AMD EPYC).", "r²SCAN+rVV10 elastic constants in VASP, 6 runs (100 to 102 atoms): 739 to 1,478 s each on 16 vCPUs (AMD EPYC, Intel Xeon).", "HSE06 levels in VASP, 4 runs (100 to 102 atoms): 163 to 313 s each on 16 vCPUs (AMD EPYC, Intel Xeon).", "r²SCAN optical spectrum in VASP, 4 runs (100 to 102 atoms): 662 to 1,023 s each on 16 vCPUs (AMD EPYC, Intel Xeon).", "melt and quench on the learned potential PET-MAD-S 1.6 (with VASP's single points, to correct its pressure), 3 runs (100 to 102 atoms): 6,380 to 8,409 s each on 4 vCPUs (AMD EPYC)."]}